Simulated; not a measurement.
{"property": "XPS core-level shifts at a defect", "host": "wurtzite AlN", "formula": "AlN", "space_group": "P6_3mc", "defect": "Ge on a site of Al next to an interstitial H", "symbol": "Ge_Al–H_i(0)", "charge": 0, "series": ["Core-level shifts of Ge in wurtzite AlN", "Core-level shifts of the host's atoms around a guest on a site of Al next to an interstitial H in wurtzite AlN"], "method": "Every value is calculated by DFT, and not measured, in the plane-wave PAW program VASP 6.6.1. The cell has 160 sites, on a lattice from r²SCAN in our DFT code, with one mean-value k-point, a cutoff of 410 eV, a finer grid for the density than usual and the PAW files Al_GW, Ge_d_GW, H and N. The start is the lowest state of this charge in an earlier search of many sites, shapes and spins, in r²SCAN and HSE06. Its relaxation is in the meta-GGA r²SCAN, as a closed shell. That state's bonds, charges and core levels are used to choose at most three atoms, within 5.5 Å of the defect. On that structure, r²SCAN, the screened hybrid HSE06 and the GGA PBEsol give each one's binding energy as the difference of two total energies (ΔSCF), without and with a whole core hole. Its electron leaves the cell, the valence electrons relax, and the atoms and the other core electrons are held. The hole has no spin, and there is no spin–orbit coupling. Such an energy holds a constant of the PAW file, so only its shift is given, from a reference in the same supercell. Our own code aligns each cell with the perfect one by its far atoms' core levels, and takes out the potential of a charged defect's images, as Kumagai and Oba's point charges (Phys. Rev. B 89, 195205) in the crystal's calculated static permittivity. Bader charges are from critic2, with the smooth valence density summed in the whole density's basins, so they can differ from all-electron ones. The warm-ups start from neutral atoms' density, which in a charged cell draws a harmless warning from VASP's mixer (BRMIX).", "definitions": "A positive shift is to a higher binding energy. It's that between two peaks of one sample, with one Fermi level, in the limit of few defects. A defect that moves the Fermi level also moves all the peaks together, which isn't counted. A charged defect's own potential is counted, with no screening by free carriers or by a nearby defect of the other sign. The initial-state part is from the Kohn–Sham core level in the ground state, and the screening part is the rest, which is negative where the electrons screen the hole better than at the reference. The final state is the one that an SCF with a closed shell reached, and there are no satellites, widths or intensities. Few atoms lie beside a dilute defect, so a shift doesn't show that its peak could be seen. A small v is a vacancy.", "lab_check": "This method missed its lab check, whose mark was a mean miss of 25%. On 36 shifts of a host's atom with one or two known bonds changed, r²SCAN's mean miss was 0.63 eV, or 56% of the measured shifts' mean size (59% in HSE06 and 52% in PBEsol). Of the 34 that were measured at 0.3 eV or more, it gave 33 the right sign and 1 almost no shift, but it gave the smaller shift of Si–H in silicon the wrong sign. All are lines of O, C, Si, Ge or As, so no metal's line was checked, and none was measured at a lone defect in a bulk crystal. They are of the same bond at a surface, at an interface or in a film, where its strain, screening and charge differ. Our shift was too large in 13 of the 14 where our defect was charged (mostly O–H), and too small in 15 of the 22 where it was neutral. On 6 shifts between two forms of a guest, mostly in heavily doped or implanted samples, r²SCAN's mean miss was 2.55 eV (89%), with every sign right. Most of that miss is from two shifts in SiO₂ between forms of opposite charge, which it made about 2.5 times too large.", "known_error": "In our tests in r²SCAN, a cell about twice as large moved 35 shifts at 16 charged defects by a mean 0.02 eV (1.5% of their mean size) and at most 0.08, and 12 shifts at 6 neutral ones by a mean 0.04 eV (6%) and at most 0.15, at a deep defect in silicon. A cutoff of 600 eV with harder PAW files for the light elements moved 20 shifts by a mean 0.01 eV (0.7%). Like atoms' core levels in the perfect cells differ by up to 0.04 eV, and mostly by under 0.01, so a shift of under 0.1 eV means little. Searching 61 defects again, with three times the random moves, found a lower state at 7 of their 183 stable charges (4%).", "notes": ["H has no core level.", "In our tests on a few gas molecules, the frozen core of this PAW file for Al put two Al 2p shifts a mean 0.15 eV (12%) off all-electron ΔSCF's in PySCF."], "lines": [{"line": "Ge 2p", "atom": "Ge1", "which": "the defect's own Ge", "neighbours_in_r²SCAN": "1 H at 1.71 Å and 4 N at 1.90 to 2.00 Å", "Bader_charge_in_r²SCAN_e": 2.01, "against": "the line of Ge_Al(+1) in the same crystal", "shift_eV": {"r²SCAN": -0.96, "HSE06": -0.95, "PBEsol": -0.96}, "agreement_between_methods": "The three methods agree on the sign. They span 0.01 eV, or 1% of their mean size.", "parts_in_r²SCAN_eV": {"initial_state": -0.89, "screening": -0.07}, "alignment_and_images_included_in_r²SCAN_eV": -0.4, "reference_sites_in_r²SCAN": [{"neighbours": "4 N at 1.87 to 1.88 Å", "Bader_charge_e": 2.03}]}, {"line": "N 1s", "atom": "N6", "which": "the N whose bonds the defect changes most, or one of several such, which is on or near a site of its own, 1.9 Å from the nearest part of the defect", "neighbours_in_r²SCAN": "3 Al at 1.87 to 1.95 Å and 1 Ge at 1.90 Å", "Bader_charge_in_r²SCAN_e": -2.15, "against": "the line of N in the perfect crystal", "shift_eV": {"r²SCAN": 0.2, "HSE06": 0.23, "PBEsol": 0.21}, "agreement_between_methods": "The three methods agree on the sign. They span 0.03 eV, or 14% of their mean size.", "parts_in_r²SCAN_eV": {"initial_state": 0.42, "screening": -0.22}, "alignment_and_images_included_in_r²SCAN_eV": 0.01, "reference_sites_in_r²SCAN": [{"neighbours": "4 Al at 1.89 to 1.90 Å", "Bader_charge_e": -2.41}]}, {"line": "Al 2p", "atom": "Al4", "which": "the Al whose bonds the defect changes most, or one of several such, which is on or near a site of its own, 1.8 Å from the nearest part of the defect", "neighbours_in_r²SCAN": "1 H at 1.80 Å and 4 N at 1.90 to 1.95 Å", "Bader_charge_in_r²SCAN_e": 2.42, "against": "the line of Al in the perfect crystal", "shift_eV": {"r²SCAN": -0.03, "HSE06": -0.02, "PBEsol": -0.05}, "agreement_between_methods": "The three methods agree that it's within 0.1 eV of zero. They span 0.03 eV.", "parts_in_r²SCAN_eV": {"initial_state": 0.06, "screening": -0.09}, "alignment_and_images_included_in_r²SCAN_eV": 0.01, "reference_sites_in_r²SCAN": [{"neighbours": "4 N at 1.89 to 1.90 Å", "Bader_charge_e": 2.41}]}], "structure_in_r²SCAN": {"shape": "One Ge lies on a 4-fold site of Al, with 1 H at 1.71 Å and 4 N at 1.90 to 2.00 Å. One H lies between the sites, with 1 Ge at 1.71 Å and 2 Al at 1.80 Å. Those two atoms are 1.71 Å apart.", "largest_force_eV_per_Å": 0.02, "triplet_above_the_closed_shell_at_this_structure_and_k_point_eV": 4.36, "nearest_and_most_shifted_atoms": {"columns": "atom, x, y and z (Å from the defect's middle), Bader charge (e), and initial-state shift (eV; Al 2p, Ge 2p and N 1s) from its own site in the perfect crystal, or for one of the defect's own atoms from its reference", "rows": ["Ge1 0.698 -0.403 -0.280 +2.01 -0.89", "H2 -0.698 0.403 0.280 -0.72 –", "Al3 -0.726 2.105 -0.297 +2.42 +0.04", "Al4 -2.188 -0.424 -0.300 +2.42 +0.06", "N5 0.922 1.345 -1.000 -2.15 +0.41", "N6 -0.703 -1.473 -1.000 -2.15 +0.42", "N7 0.881 -0.509 1.626 -2.15 +0.63", "N8 2.343 -1.351 -0.899 -2.18 +0.59", "N9 -2.284 -0.504 1.617 -2.39 -0.11", "N10 -2.326 1.343 -0.983 -2.39 -0.34", "N11 -0.706 2.232 1.620 -2.39 -0.11", "Al12 -2.261 1.306 2.179 +2.41 -0.01", "Al13 -0.728 -1.395 2.190 +2.41 +0.14", "Al14 0.843 1.328 2.192 +2.41 +0.14", "Al15 0.860 1.314 -2.884 +2.42 -0.02", "Al16 -0.709 -1.404 -2.885 +2.42 -0.01", "Al17 -2.274 1.313 -2.847 +2.42 -0.15", "Al18 -3.831 2.213 -0.338 +2.41 -0.18", "Al19 -3.830 -1.390 2.167 +2.41 -0.14"]}, "references": {"Ge_Al(+1)": "One Ge lies on a 4-fold site of Al, with 4 N at 1.87 to 1.88 Å."}, "primitive_cell_Å": ["3.1071 0.0000 0.0000", "-1.5536 2.6908 0.0000", "0.0000 0.0000 4.9789"], "supercell_matrix": [[-4, 0, 0], [1, -2, 2], [2, 5, 0]], "nearest_image_Å": 12.4}, "run_times": ["r²SCAN relaxation in VASP, with core levels and a triplet's single point, 2 runs (160 to 161 atoms): 377 to 629 s each on 16 vCPUs (AMD EPYC).", "r²SCAN relaxation of the perfect cell in VASP, with core levels (160 atoms): 212 s on 16 vCPUs (AMD EPYC).", "r²SCAN single point in VASP, and its Bader charges in critic2, 3 runs (160 to 161 atoms): 374 to 502 s each on 16 vCPUs (AMD EPYC, Intel Xeon).", "r²SCAN single points without a core hole and with each, in VASP, from a semilocal warm-up, 4 runs (160 to 161 atoms): 349 to 1,563 s each on 16 vCPUs (AMD EPYC, Intel Xeon).", "HSE06 single point without a core hole, in VASP, from a semilocal warm-up, 3 runs (160 to 161 atoms): 705 to 983 s each on 16 vCPUs (AMD EPYC).", "HSE06 single point with a core hole, in VASP, from a semilocal warm-up, 6 runs (160 to 161 atoms): 332 to 811 s each on 16 vCPUs (AMD EPYC, Intel Xeon).", "PBEsol single points without a core hole and with each, in VASP, from a semilocal warm-up, 4 runs (160 to 161 atoms): 110 to 279 s each on 16 vCPUs (AMD EPYC).", "PBEsol single point without a core hole, in VASP, from a semilocal warm-up (160 atoms): 184 s on 16 vCPUs (AMD EPYC)."]}